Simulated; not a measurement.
{"formula": "RbAcSe2", "space_group": "R-3m", "property": "refractive index and optical absorption", "method": {"name": "r²SCAN+rVV10 by independent particles, moved to HSE06's gap, without excitons, local fields, phonons or spin–orbit coupling", "program": "dft", "known_error": "In our tests on 54 crystals with direct gaps over 1.2 eV, it missed the refractive index measured below the gap by 3% on average, while Abbe numbers were about a quarter too high, and absorption near the edge was often only half the measured."}, "notes": ["The onsets share the error of HSE06's gap. In our tests on 150 semiconductors to which it gave 1 to 4 eV, HSE06 missed the measured gap by 0.3 eV on average, and was up to about 1 eV too narrow in ionic ones.", "Coordinates of k are in the reciprocal axes of the conventional cell.", "The remaining notes are on the crystal's structure and ground state.", "The gap in r²SCAN+rVV10 is typically 20 to 30% too narrow, by our tests.", "With spin–orbit coupling a gap in r²SCAN+rVV10 is usually too narrow, so it needn't be nearer the real one than the gap without."], "caution": "Some of these results are doubtful; see the notes after them.", "values": {"refractive_index_at_long_wavelengths": 2.15, "electronic_permittivity": 4.62, "refractive_index_at_589_nm": 2.26, "refractive_index_at_589_nm_by_polarisation": {"across c": 2.3, "along c": 2.18}, "birefringence_at_long_wavelengths": 0.095, "birefringence_at_589_nm": 0.122, "abbe_number": 13, "onset_of_direct_absorption_at_1_per_μm_eV": 3.52, "onset_above_band_gap_eV": 0.23, "onset_of_direct_absorption_at_10_per_μm_eV": 3.66, "direct_absorption_at_589_nm_per_μm": 0, "efficiency_of_an_ideal_solar_cell_0.5_μm_thick_by_direct_absorption_percent": 1.1}, "structure": {"cell": {"a": 4.579, "c": 23.722}, "sites": [["Rb", "3a", 0, 0, 0], ["Ac", "3b", 0, 0, 0.5], ["Se", "6c", 0, 0, 0.2371]], "relaxed_in": "r²SCAN+rVV10", "starting_structure": "a calculated one from the Alexandria database"}, "ground_state": {"method": "r²SCAN+rVV10", "program": "dft", "energy_above_hull_meV_per_atom": 0, "magnetic_order": "none"}, "notes_on_the_results": {"notes": ["Every transition is moved up by 0.51 eV, which makes the least direct gap 3.52 eV, as in HSE06. The band gap in HSE06 is 3.29 eV, and without phonons nothing is absorbed between the two.", "The transition across r²SCAN+rVV10's least direct gap, at the zone-boundary point k = (0, 0.5, 1), is allowed: its Kane energy 2|p|²/m is 1.66 eV, as a mean over polarisations (2.5 across c and 0.00 along c). Another strong transition lies only 0.05 eV higher, and isn't counted.", "The polarisations' onsets lie close together: their spread, from where one reaches 1 per μm to where all do, is 0.04 eV.", "Up to 11 eV, the mean ε₂, smoothed by 0.1 eV, has peaks of 5.0 at 4.5 eV, 7.7 at 6.6 eV, 7.2 at 7.1 eV and 3.8 at 9.2 eV.", "Spin–orbit coupling, which is left out, narrows the least direct gap by 0.21 eV, and may move the onsets by as much."]}, "run_times": {"this_property": ["HSE06 single point with band energies (4 atoms, 64 k-points, bands at 3 k-points): 18 s on 16 vCPUs (AMD EPYC).", "r²SCAN+rVV10 single point with independent-particle optics, 2 runs (4 atoms, 108 k-points): 13 s (1 k-point for the optics, 23 empty bands) and 2.6 min (38 empty bands, k·p interpolation between the k-points) on 4 vCPUs (Intel Xeon).", "Together these used 16 vCPU-minutes."]}}